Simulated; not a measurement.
{"formula": "BaH(OH)", "space_group": "P4/nmm", "property": "relaxed structure and formation energy", "method": {"name": "r²SCAN", "program": "dft", "known_error": "On compounds other than oxides and halides in our tests, it missed measured formation enthalpies by 0.06 eV per atom and volumes by 1.6% on average. Its competing phases and elements may have used any of our builds. Put on one zero, their energies agreed within 0.13 meV per atom in nine of ten, but about one magnetic run in fifty ended in another state."}, "notes": ["A learned potential took the relaxation's first steps, and DFT finished it. No distortion of lower symmetry was looked for, except any that an order of spins or orbitals brings, so the crystal may be unstable against one.", "The hull is built from a list of measured and predicted phases of these elements, in the same method. Most of those were relaxed by a learned potential and then loosely by DFT, which in a few left the potential's cell as it was.", "The formation energy leaves out zero-point energy, which matters with so much hydrogen.", "A label such as H1 counts that element's sites, in the structure's order.", "The formation energy is relative to bcc Ba, O₂ molecules and H₂ molecules.", "Our list of phases has no other structure of this formula, so none was compared.", "The gap in r²SCAN is typically 20 to 30% too narrow, by our tests."], "structure": {"origin_choice": 2, "cell": {"a": 4.073, "c": 6.756}, "sites": [["Ba", "2c", 0.25, 0.25, 0.2628], ["O", "2c", 0.25, 0.25, 0.656], ["H", "2a", 0.75, 0.25, 0], ["H", "2c", 0.25, 0.25, 0.7996]], "relaxed_in": "r²SCAN", "before_relaxation": {"source": "a calculated one from the Open Quantum Materials Database", "space_group": "P4/nmm", "origin_choice": 2, "cell": {"a": 4.067, "c": 6.752}, "sites": [["Ba", "2c", 0.25, 0.25, 0.262], ["O", "2c", 0.25, 0.25, 0.6561], ["H", "2a", 0.75, 0.25, 0], ["H", "2c", 0.25, 0.25, 0.8016]]}}, "values": {"formation_energy_eV_per_atom": -1.466, "energy_above_hull_meV_per_atom": 0, "cohesive_energy_eV_per_atom": 3.85, "band_gap_eV": 3.31, "gap_is_direct": true, "least_direct_gap_eV": 3.31, "density_g_per_cm3": 4.6, "volume_Å3_per_atom": 14.01, "magnetic_order": "none", "dimensions_of_bonding": 3, "is_polar": false, "nearest_neighbours_Å": {"O–H": 0.97, "H–H": 2.45, "Ba–O": 2.66}, "neighbours": {"Ba": "5 O (1 at 2.66 and 4 at 2.93 Å) and 8 H (4 at 2.70 and 4 at 2.91 Å)", "O": "1 H at 0.97 Å and 5 Ba (1 at 2.66 and 4 at 2.93 Å)", "H1": "4 H at 2.45 Å and 4 Ba at 2.70 Å", "H2": "1 O at 0.97 Å"}, "lowest_mixture_of_other_formulas": [{"formula": "Ba(OH)2", "space_group": "P2_1/c", "share_of_atoms": 0.625, "formation_energy_eV_per_atom": -1.939, "structure_is_from": "the Materials Project"}, {"formula": "BaH2", "space_group": "Pnma", "share_of_atoms": 0.375, "formation_energy_eV_per_atom": -0.637, "structure_is_from": "the Materials Project"}], "energy_above_that_mixture_meV_per_atom": -16}, "notes_on_the_results": {"notes": ["Through its 5 O, Ba shares edges with 8 Ba, and corners with 4 Ba (Ba–O–Ba 158°).", "The relaxed crystal is itself among the listed phases, one from OQMD.", "No moments survive from a start with parallel spins.", "The band gap is direct, at Z."]}, "run_times": {"relaxation_and_ground_state": ["The learned potential PET-MAD, first guess at the structure, which DFT may not use (8 atoms): 10 s on 4 vCPUs (Intel Xeon).", "r²SCAN single point, 2 runs (8 atoms): 3 s (384 k-points) and 4 s (96 k-points, spin-polarised) on 4 vCPUs (AMD EPYC 9R45).", "r²SCAN relaxation (8 atoms, 96 k-points, 6 steps): 8 s on 4 vCPUs (Intel Xeon 6975P-C).", "r²SCAN single point with band energies, 3 runs (8 atoms, 96 k-points): from 2 s (bands at 17 k-points) to 4 s (bands at 14 k-points) on 4 vCPUs, summing to 9 s.", "Together these used 2.3 vCPU-minutes."]}}